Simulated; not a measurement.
{"formula": "BaZrF6", "space_group": "Cmme", "property": "point defect", "of": {"defect": "interstitial Zr"}, "method": {"name": "HSE06 supercell at one k-point, with the atoms held where r²SCAN left them after a search in PBEsol, and corrected for its size", "program": "VASP 6.6.1, with our DFT code for the band gap and the permittivities, and pydefect 0.10.1 for the correction"}, "notes": ["Charges from +4 to 0 were calculated, in a supercell of 96 atoms whose images lie 10.9 Å apart. There, at one mean-value k-point, away from Γ, VASP relaxed 14 defect structures with PBEsol, and then, with r²SCAN, the best at each charge that the defect held. A relaxation stops, often at its first step in the second functional, once it is predicted to gain under 4 meV more in the first or 8 meV in the second, and that gain is counted. One that runs out of steps may have up to 50 meV left. The size correction (after Kumagai and Oba) uses a static permittivity of 8.8 to 13.8 by axis.", "VASP then ran HSE06 on five of the defect's structures and on the perfect cell, with the atoms held. Those are the states that were stable in r²SCAN or might become so, with any other spin that lay lowest in PBEsol but that neither of the two could hold, and the hybrid hasn't tested any other charge. The valence-band top is the perfect cell's highest level, moved by r²SCAN's step from its k-point to the true top, and the gap of 8.7 eV is HSE06's by our DFT code.", "Each charge's spin was chosen at a k-point that splits degenerate levels, and in PBEsol unless another came close there, so a higher one may be the true one. Only its likeliest places were calculated, so a lower one may have been missed. Only the nearest neighbours are listed, so longer bonds may be left out.", "The remaining notes are on the crystal's structure and ground state.", "A real form can lie above another if it is made at high pressure or temperature. DFT can also misrank two forms, as r²SCAN puts rutile above anatase, and hcp Co above bcc.", "The gap of a halide in r²SCAN is typically 25 to 35% too narrow, by our tests."], "caution": "Some of these results are doubtful; see the notes after them.", "values": {"host_band_gap_eV": 8.72, "stable_charges": null, "transition_levels": [{"charges": "+4/+3", "above_valence_band_eV": 5.05, "below_conduction_band_eV": 3.67}, {"charges": "+3/+1", "above_valence_band_eV": null, "below_conduction_band_eV": null}, {"charges": "+1/0", "above_valence_band_eV": 7.61, "below_conduction_band_eV": 1.11}]}, "structure": {"cell": {"a": 7.626, "b": 11.514, "c": 5.464}, "sites": [["Ba", "4g", 0, 0.25, 0.4377], ["Zr", "4a", 0.25, 0, 0], ["F", "8m", 0, 0.0658, 0.1586], ["F", "16o", 0.1924, 0.1265, 0.7518]], "relaxed_in": "r²SCAN", "starting_structure": "a measured one from the Crystallography Open Database"}, "ground_state": {"method": "r²SCAN", "program": "our DFT code", "energy_above_hull_meV_per_atom": 9, "magnetic_order": "none"}, "notes_on_the_results": {"notes": ["At a charge of +2 it was run only without spin, between two states that have spin. So a lower state there may have been missed, and the level that skips it isn't settled.", "As the Fermi level rises through the gap, the defect's charge seems to go from +4 to +3, then +1, then 0. (+4/+3) lies 5.05 eV above the valence-band top and 3.67 eV below the conduction-band bottom. (+3/+1) isn't settled, and came out 6.75 eV above the valence-band top and 1.96 eV below the conduction-band bottom. It takes more than one electron at once, but there the charge +2 lies 0.02 eV higher, so near that a negative U isn't shown. (+1/0) lies 7.61 eV above the valence-band top and 1.11 eV below the conduction-band bottom. No negative state was found to be stable in the gap.", "Counting from the valence-band top, the study from r²SCAN's energies, in the same gap, has (+4/+3) at 5.00 eV; (+3/+2) at 6.59 eV; (+2/+1) at 6.69 eV; (+1/0) at 7.50 eV.", "At a charge of +4, it has 8 F at 2.05 to 2.19 Å, and 8 F atoms have moved 0.6 to 0.7 Å off their sites. At a charge of +3, with one unpaired electron and 89% of the atoms' spin on one Zr, it has 8 F at 2.16 to 2.25 Å. At a charge of +1, with one unpaired electron and 83% of the atoms' spin on two Zr, it has 7 F at 2.17 to 2.31 Å, and 2 F atoms have moved 0.8 to 0.9 Å off their sites. At a charge of 0, it has 7 F at 2.17 to 2.43 Å, and one F atom has moved 1.0 Å off its site.", "Where Zr has a partly filled d or f shell, its levels are less sure, since its structures and spins come from semilocal functionals, and a hybrid too can misplace such a shell. No run was made at a negative charge, since the search stops where PBEsol shows no level of the defect's own for more electrons, so such a state isn't ruled out.", "HSE06 often makes so wide a gap too narrow, by a few tenths of an eV or, in the widest, by over 2 eV, so levels may lie further from one edge or both than is given, and one just inside the true gap may be missed.", "The remaining notes are on the crystal's structure and ground state.", "The crystal lies 9 meV per atom above another structure of this formula, a measured one (COD 2106543) in space group P2_1/c."], "on_the_method": {"known_error": "This sort of defect wasn't checked systematically, but donors' levels deeper than 0.1 eV were 0.3 eV from measured ones on average, and anion vacancies' 0.5 eV."}}, "run_times": {"this_property": ["Our DFT code, r²SCAN single point (16 atoms, 48 k-points): 11 s on 4 vCPUs (AMD EPYC).", "Our DFT code, HSE06 single point with band energies (16 atoms, 36 k-points, bands at 3 k-points): 67 s on 16 vCPUs (AMD EPYC).", "Our DFT code, r²SCAN single point with band energies (16 atoms, 90 k-points, bands at 4 k-points): 16 s on 4 vCPUs (AMD EPYC).", "Our DFT code, r²SCAN DFPT Γ-point phonons, permittivity and Born charges with their ground state (16 atoms, 48 k-points, further k-points of its own for the field's response): 29 s on 16 vCPUs (AMD EPYC).", "pydefect, finite-size charge corrections, 18 runs: 2 to 4 s each on 4 vCPUs (AMD EPYC), summing to 49 s.", "Its runs, timed or not, include those on the perfect crystal, and the semilocal search for the defect's structures."]}}